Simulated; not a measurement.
{"formula": "Ag5Zn2F12", "space_group": "C2/m", "property": "Bader charges", "method": {"name": "r²SCAN, with Bader's analysis of the density", "program": "our DFT code", "known_error": "In our tests on over 100 crystals, our DFT code's and VASP's mean charges of an element differed by 0.01 e in the median, and by about 0.3 e at most, in perchlorates, where our DFT code's match a calculation with all the electrons."}, "notes": ["Sites are numbered by element in the order of the structure's list, and are given only where an element's atoms differ by 0.05 e or more.", "A Bader charge is not an oxidation state: in a salt it's usually smaller, and in an alloy it also counts how the atoms share the space.", "Our own script averages the atoms' charges, and gives any maximum of the density on a bond between two like atoms of a non-metal or metalloid to those atoms.", "The remaining notes are on the crystal's structure and ground state.", "r²SCAN can choose the wrong magnetic order, or give one to a crystal that really has none."], "caution": "The crystal's structure or ground state is in some doubt; see the notes after the results.", "values": {"mean_charges_e": {"Ag": 1.09, "Zn": 1.51, "F": -0.71}, "charges_of_unlike_sites_e": {"Ag1": 1.26, "Ag2": 0.88, "Ag3": 1.22, "F1": -0.76, "F2": -0.76, "F3": -0.66, "F4": -0.7}, "mean_basin_volumes_Å3": {"Ag": 17.3, "Zn": 8.4, "F": 13.5}}, "structure": {"cell": {"a": 12.409, "b": 6.036, "c": 7.321, "beta": 104.73}, "sites": [["Ag", "2a", 0, 0, 0], ["Ag", "4i", 0.2925, 0, 0.6526], ["Ag", "4i", 0.3297, 0, 0.1276], ["Zn", "4h", 0, 0.2434, 0.5], ["F", "4i", 0.0391, 0, 0.3457], ["F", "4i", 0.4757, 0, 0.6664], ["F", "8j", 0.1331, 0.2405, 0.0442], ["F", "8j", 0.1634, 0.2683, 0.6477]], "relaxed_in": "r²SCAN", "starting_structure": "a calculated one from the Alexandria database"}, "ground_state": {"method": "r²SCAN", "program": "our DFT code", "energy_above_hull_meV_per_atom": 32, "magnetic_order": "antiferromagnetic", "kind_of_order_is_decided_in_this_method": false}, "notes_on_the_results": {"notes": ["The remaining notes are on the crystal's structure and ground state.", "The magnetic order is undecided, since the lowest states are too close to rank with confidence.", "Without a U, the gap in r²SCAN of a compound with moments on an open d shell can be several times too narrow."]}, "run_times": {"this_property": ["Our DFT code, r²SCAN single point with Bader charges (38 atoms, 72 k-points, spin-polarised): 56 s on 16 vCPUs (AMD EPYC)."]}}